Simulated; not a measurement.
{"formula": "MgMnO(AsO4)", "space_group": "P2_12_12_1", "property": "effective masses", "method": {"name": "r²SCAN+U without spin–orbit coupling or phonons, as the bare bands' conductivity masses, averaged over each edge's carriers at 300 K", "program": "The DFT code and BoltzTraP2 26.3.1", "known_error": "We have no test on magnets, whose masses depend strongly on the functional and the U."}, "notes": ["A carrier's mass is the harmonic mean over directions.", "The distance to the next band is the least at one k-point, among the states within 0.1 eV of the edge.", "A density-of-states mass is that of one band with both spins which would hold as many carriers.", "The moments are held in their order, which a real crystal may have lost at 300 K. Another order, even of nearly the same energy, can halve or double a heavy mass.", "These masses can depend strongly on the U, and with the same U two codes differed by a quarter in one of our tests. Real carriers in such a crystal may hop as small polarons, which are left out.", "Coordinates of k are in the reciprocal axes of the conventional cell.", "The remaining notes are on the crystal's structure and ground state.", "In our tests on oxides, the gap in r²SCAN with a U missed measured ones by 0.5 eV on average, and was about as often too wide as too narrow.", "r²SCAN+U can choose the wrong magnetic order, or give one to a crystal that really has none."], "caution": "Some of these results are doubtful; see the notes after them.", "values": {"electron_mass_mₑ": 1.2, "electron_masses_by_direction_mₑ": {"along a": 0.93, "along b": 1.3, "along c": 1.4}, "electron_density_of_states_mass_mₑ": 1.2, "effective_density_of_conduction_states_at_300_K_per_cm3": 3.2e+19, "conduction_bottom_at": "zone-boundary point k = (0.5, 0, 0.5)", "distance_to_the_next_conduction_band_of_its_spin_eV": 0.0, "distance_to_the_conduction_bottom_of_the_other_spin_eV": 1.55, "hole_mass_mₑ": 1.7, "hole_masses_by_direction_mₑ": {"along b": 1.4, "along c": 1.6, "along a": 2.5}, "hole_density_of_states_mass_mₑ": 1.0, "effective_density_of_valence_states_at_300_K_per_cm3": 2.7e+19, "valence_top_at": "Γ", "distance_to_the_next_valence_band_of_its_spin_eV": 0.19, "distance_to_the_valence_top_of_the_other_spin_eV": 1.25}, "structure": {"cell": {"a": 5.948, "b": 8.15, "c": 8.43}, "sites": [["Mg", "4a", 0.1147, 0.1607, 0.3169], ["Mn", "4a", 0.2444, 0.7522, 0.4944], ["As", "4a", 0.0103, 0.0812, 0.6828], ["O", "4a", 0.0048, 0.1515, 0.0959], ["O", "4a", 0.0121, 0.3887, 0.8953], ["O", "4a", 0.0549, 0.2141, 0.5366], ["O", "4a", 0.2314, 0.6326, 0.7248], ["O", "4a", 0.2294, 0.0642, 0.8114]], "relaxed_in": "r²SCAN+U (U = 1.7 eV on Mn)", "starting_structure": "a calculated one from the Materials Project"}, "ground_state": {"method": "r²SCAN+U", "program": "dft", "energy_above_hull_meV_per_atom": 79, "magnetic_order": "ferromagnetic"}, "notes_on_the_results": {"notes": ["Two bands of one spin meet at the conduction bottom, to within 5 meV.", "The gap of these bands, 1.35 eV, is well under HSE06's, 2.82, but HSE06 can overstate the gaps of such compounds, so either may be the nearer.", "The remaining notes are on the crystal's structure and ground state.", "The gap depends on the magnetic order: on the k-points of the final runs in r²SCAN+U, an order with opposed spins at +0.9 meV per Mn has a gap about 0.4 eV wider than the given order's."]}, "run_times": {"this_property": ["r²SCAN+U single point with band energies, 6 runs (32 atoms, 128 k-points, spin-polarised): from 45 s (bands at 35 k-points) to 4.8 min (bands at 320 k-points) on 16 vCPUs (AMD EPYC), summing to 17 min.", "BoltzTraP2, band interpolation and Boltzmann transport (32 atoms, 8 bands, 460 irreducible k-points): 19 s on 4 vCPUs (Intel Xeon).", "Together these used 4.5 vCPU-hours."]}}